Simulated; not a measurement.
{"formula": "BaPd2SnAs", "space_group": "P4/nmm", "property": "relaxed structure and formation energy", "method": {"name": "r²SCAN", "program": "dft", "known_error": "On compounds other than oxides and halides in our tests, it missed measured formation enthalpies by 0.06 eV per atom and volumes by 1.6% on average. Its competing phases and elements may have used any of our builds. Put on one zero, their energies agreed within 0.13 meV per atom in nine of ten, but about one magnetic run in fifty ended in another state."}, "notes": ["A learned potential took the relaxation's first steps, and DFT finished it. No distortion of lower symmetry was looked for, except any that an order of spins or orbitals brings, so the crystal may be unstable against one.", "The values with spin–orbit coupling rest on a further run, with no atom moved. All the others leave it out.", "The hull is built from a list of measured and predicted phases of these elements, in the same method. Most of those were relaxed by a learned potential and then loosely by DFT, which in a few left the potential's cell as it was.", "In our tests the cohesive energies of 22 transition metals missed by 0.4 eV per atom on average, and a compound carries its elements' errors in proportion.", "The states at the Fermi level are averaged over about 0.1 eV.", "A label such as Pd1 counts that element's sites, in the structure's order.", "Our list of phases has no other structure of this formula, so none was compared.", "r²SCAN puts grey tin, the reference for Sn, about 0.1 eV per atom too far below white tin, the metal (against the real difference in Mehl et al., arXiv:2010.07168). So a metal's formation energy can be about 0.1 eV too high for each Sn atom, as our fit to measured intermetallics also finds, with a wide scatter. That changes its energy above the hull only where elemental Sn is a competing phase."], "values": {"formation_energy_eV_per_atom": -0.8, "energy_above_hull_meV_per_atom": 43, "cohesive_energy_eV_per_atom": 4.07, "band_gap_eV": 0.0, "states_at_fermi_level_per_eV_per_atom": 0.51, "unenhanced_sommerfeld_coefficient_mJ_per_K2_per_mol_of_atoms": 1.2, "density_g_per_cm3": 8.03, "volume_Å3_per_atom": 22.5, "magnetic_order": "none", "formation_energy_with_spin_orbit_eV_per_atom": -0.797, "band_gap_with_spin_orbit_eV": 0.0, "states_at_fermi_level_with_spin_orbit_per_eV_per_atom": 0.51, "dimensions_of_bonding": 3, "is_polar": false, "nearest_neighbours_Å": {"Pd–As": 2.6, "Pd–Sn": 2.75, "Ba–Pd": 3.39}, "neighbours": {"Ba": "8 Pd (4 at 3.39 and 4 at 3.50 Å), 4 As at 3.46 Å and 4 Sn at 3.68 Å [1 more As at 3.79 Å]", "Pd1": "4 As at 2.62 Å, 4 Pd at 3.23 Å and 4 Ba at 3.39 Å [PdAs₄ tetrahedron, angles 104 to 122°]", "Pd2": "1 As at 2.60 Å, 4 Sn at 2.75 Å and 4 Ba at 3.50 Å", "Sn": "4 Pd at 2.75 Å, 4 Sn at 3.23 Å and 4 Ba at 3.68 Å [distorted cuboctahedron]", "As": "5 Pd (1 at 2.60 and 4 at 2.62 Å) and 4 Ba at 3.46 Å"}, "lowest_mixture_of_other_formulas": [{"formula": "BaPdAs", "space_group": "P-6m2", "share_of_atoms": 0.6, "formation_energy_eV_per_atom": -1.069, "structure_is_from": "the Materials Project"}, {"formula": "PdSn", "space_group": "Pnma", "share_of_atoms": 0.4, "formation_energy_eV_per_atom": -0.503, "structure_is_from": "the Materials Project"}], "energy_above_that_mixture_meV_per_atom": 43}, "structure": {"origin_choice": 2, "cell": {"a": 4.565, "c": 10.797}, "sites": [["Ba", "2c", 0.25, 0.25, 0.2326], ["Pd", "2a", 0.75, 0.25, 0], ["Pd", "2c", 0.25, 0.25, 0.6413], ["Sn", "2b", 0.75, 0.25, 0.5], ["As", "2c", 0.25, 0.25, 0.8817]], "relaxed_in": "r²SCAN", "before_relaxation": {"source": "a calculated one from the Open Quantum Materials Database", "space_group": "P4/nmm", "origin_choice": 2, "cell": {"a": 4.599, "c": 10.832}, "sites": [["Ba", "2c", 0.25, 0.25, 0.2329], ["Pd", "2a", 0.75, 0.25, 0], ["Pd", "2c", 0.25, 0.25, 0.6421], ["Sn", "2b", 0.75, 0.25, 0.5], ["As", "2c", 0.25, 0.25, 0.8822]]}}, "notes_on_the_results": {"notes": ["Through its 4 As, Ba shares edges with 4 Ba and 4 Pd, and corners with 4 Ba (Ba–As–Ba 138°) and 12 Pd. Through its 4 As, Pd1 shares edges with 4 Ba and 4 Pd, and corners with 8 Ba and 8 Pd (Pd–As–Pd 119 to 122°). Through its 1 As, Pd2 shares corners with 4 Ba and 4 Pd (Pd–As–Pd 119°). That count leaves out Sn.", "The formation energy is relative to bcc Ba, fcc Pd (ferromagnetic in r²SCAN, unlike the real metal; the moments lower that metal by about 10 meV per Pd atom), grey Sn and black As (not its usual form).", "No lower state came from starting with parallel or opposed spins."]}, "run_times": {"relaxation_and_ground_state": ["The learned potential PET-MAD, first guess at the structure, which DFT may not use (10 atoms): 15 s on 4 vCPUs (AMD EPYC).", "r²SCAN single point, 8 runs: from 10 s (10 atoms, 144 k-points, spin-polarised, light settings) to 21 s (20 atoms, 72 k-points, spin-polarised, light settings) on 4 vCPUs (AMD EPYC), summing to 2.1 min.", "r²SCAN single point, 2 runs (20 atoms, 72 k-points, spin-polarised, light settings): 16 s each on 16 vCPUs (AMD EPYC).", "r²SCAN relaxation (10 atoms, 192 k-points, 4 steps): 11 s on 16 vCPUs (AMD EPYC).", "r²SCAN single point with band energies (10 atoms, 196 k-points, bands at 121 k-points): 12 s on 16 vCPUs (AMD EPYC).", "r²SCAN single point with density of states (10 atoms, 147 k-points, 1,176-point k-mesh for the density of states): 11 s on 16 vCPUs (AMD EPYC).", "r²SCAN+SOC single point with density of states (10 atoms, 147 k-points, 1,176-point k-mesh for the density of states): 34 s on 16 vCPUs (AMD EPYC).", "Together these used 36 vCPU-minutes."]}}